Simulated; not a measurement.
{"formula": "Ca2Pt4AgSn3", "space_group": "P-4m2", "property": "relaxed structure and formation energy", "method": {"name": "r²SCAN", "program": "our DFT code", "known_error": "On alloys and other crystals with few anions or none in our tests, it missed measured formation enthalpies by 0.05 eV per atom and volumes by 1.5% on average. Its competing phases and elements may have used any of our builds. Put on one zero, their energies agreed within 0.13 meV per atom in nine of ten, but about one magnetic run in fifty ended in another state."}, "notes": ["The values with spin–orbit coupling rest on a further run, with no atom moved. All the others leave it out. In our tests on six compounds, our DFT code and VASP differed by 0.01 eV per atom on average in the coupling's effect on the formation energy.", "The hull is built from a list of measured and predicted phases of these elements, in the same method. Most of those were relaxed by a learned potential and then loosely by DFT, which in a few left the potential's cell as it was.", "In our tests the cohesive energies of 22 transition metals missed by 0.4 eV per atom on average, and a compound carries its elements' errors in proportion.", "The states at the Fermi level are averaged over about 0.1 eV.", "A label such as Pt1 counts that element's sites, in the structure's order.", "The formation energy is relative to fcc Ca, fcc Pt, fcc Ag and grey Sn.", "Our list of phases has no other structure of this formula, so none was compared.", "r²SCAN puts grey tin, the reference for Sn, about 0.1 eV per atom too far below white tin, the metal (against the real difference in Mehl et al., arXiv:2010.07168). So a metal's formation energy can be about 0.1 eV too high for each Sn atom, as our fit to measured intermetallics also finds, with a wide scatter. That changes its energy above the hull only where elemental Sn is a competing phase."], "caution": "Some of these results are doubtful; see the notes after them.", "structure": {"cell": {"a": 4.287, "c": 11.703}, "sites": [["Ca", "2g", 0, 0.5, 0.2615], ["Pt", "1a", 0, 0, 0], ["Pt", "1b", 0.5, 0.5, 0], ["Pt", "2g", 0, 0.5, 0.6462], ["Ag", "1c", 0.5, 0.5, 0.5], ["Sn", "1d", 0, 0, 0.5], ["Sn", "2g", 0, 0.5, 0.8663]], "relaxed_in": "r²SCAN", "before_relaxation": {"source": "a calculated one from the Alexandria database", "space_group": "P-4m2", "cell": {"a": 4.207, "c": 12.304}, "sites": [["Ca", "2g", 0, 0.5, 0.27], ["Pt", "1a", 0, 0, 0], ["Pt", "1b", 0.5, 0.5, 0], ["Pt", "2g", 0, 0.5, 0.6521], ["Ag", "1c", 0.5, 0.5, 0.5], ["Sn", "1d", 0, 0, 0.5], ["Sn", "2g", 0, 0.5, 0.8637]]}}, "values": {"formation_energy_eV_per_atom": -0.707, "energy_above_hull_meV_per_atom": 78, "cohesive_energy_eV_per_atom": 4.66, "band_gap_eV": 0.0, "states_at_fermi_level_per_eV_per_atom": 0.52, "unenhanced_sommerfeld_coefficient_mJ_per_K2_per_mol_of_atoms": 1.23, "density_g_per_cm3": 10.23, "volume_Å3_per_atom": 21.51, "magnetic_order": "none", "formation_energy_with_spin_orbit_eV_per_atom": -0.677, "band_gap_with_spin_orbit_eV": 0.0, "states_at_fermi_level_with_spin_orbit_per_eV_per_atom": 0.54, "dimensions_of_bonding": 3, "is_polar": false, "nearest_neighbours_Å": {"Pt–Sn": 2.58, "Pt–Ag": 2.74, "Ca–Pt": 3.22}, "neighbours": {"Ca": "8 Pt (4 at 3.22 and 4 at 3.74 Å), 6 Sn (4 at 3.38 and 2 at 3.52 Å) and 2 Ag at 3.52 Å", "Pt1 and Pt2": "4 Sn at 2.65 Å, 4 Pt at 3.03 Å and 4 Ca at 3.74 Å", "Pt3": "3 Sn (1 at 2.58 and 2 at 2.74 Å), 2 Ag at 2.74 Å and 4 Ca at 3.22 Å", "Ag": "4 Pt at 2.74 Å, 4 Sn at 3.03 Å and 4 Ca at 3.52 Å [distorted cuboctahedron]", "Sn1": "4 Pt at 2.74 Å, 4 Ag at 3.03 Å and 4 Ca at 3.52 Å [distorted cuboctahedron]", "Sn2": "5 Pt (1 at 2.58 and 4 at 2.65 Å) and 4 Ca at 3.38 Å"}, "lowest_mixture_of_other_formulas": [{"formula": "CaPtSn", "space_group": "Pnma", "share_of_atoms": 0.45, "formation_energy_eV_per_atom": -1.0, "structure_is_from": "the Materials Project"}, {"formula": "PtSn", "space_group": "P6_3/mmc", "share_of_atoms": 0.3, "formation_energy_eV_per_atom": -0.607, "structure_is_from": "the Materials Project"}, {"formula": "CaPt2", "space_group": "Fd-3m", "share_of_atoms": 0.15, "formation_energy_eV_per_atom": -1.024, "structure_is_from": "the Materials Project"}, {"formula": "Ag", "share_of_atoms": 0.1}], "energy_above_that_mixture_meV_per_atom": 78}, "notes_on_the_results": {"notes": ["DFT reaches this structure both by itself and after a learned potential has taken the relaxation's first steps. No distortion of lower symmetry was looked for, except any that an order of spins or orbitals brings, so the crystal may be unstable against one.", "In a separate calculation of its elastic constants at 0 K, a strain lowered the structure's energy, so it came out mechanically unstable. These values are for it undistorted.", "No lower state came from starting with parallel or opposed spins."]}, "run_times": {"relaxation_and_ground_state": ["The learned potential PET-MAD, first guess at the structure, which DFT may not use (10 atoms): 15 s on 4 vCPUs (AMD EPYC).", "Our DFT code, r²SCAN single point, 9 runs: from 17 s (10 atoms, 144 k-points, light settings) to 1.8 min (20 atoms, 72 k-points, spin-polarised, light settings) on 4 vCPUs (Intel Xeon), summing to 6.1 min.", "Our DFT code, r²SCAN single point, 2 runs (20 atoms, 72 k-points, spin-polarised, light settings): 15 to 32 s each on 16 vCPUs.", "Our DFT code, r²SCAN relaxation (10 atoms, 196 k-points, 6 steps): 12 s on 16 vCPUs (AMD EPYC).", "Our DFT code, r²SCAN relaxation, 2 runs (10 atoms): 20 s (72 k-points, 4 steps) and 51 s (100 k-points, 9 steps) on 4 vCPUs (Intel Xeon).", "Our DFT code, r²SCAN single point with band energies (10 atoms, 196 k-points, bands at 121 k-points): 30 s on 16 vCPUs (Intel Xeon).", "Our DFT code, r²SCAN single point with density of states (10 atoms, 147 k-points, 1,176-point k-mesh for the density of states): 10 s on 16 vCPUs (AMD EPYC).", "Our DFT code, r²SCAN+SOC single point with density of states (10 atoms, 147 k-points, 1,176-point k-mesh for the density of states): 35 s on 16 vCPUs (AMD EPYC).", "Together these used 66 vCPU-minutes."]}}